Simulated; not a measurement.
{"series": "Wet etching of Al(OH)F(H₂O)–OAl(OH)₂(H₂O), with 3 further water molecules", "what_changes": "the etchant", "about": "These values are gathered from the members' own records, and the series may have further members that aren't given here. A pair of members is compared in the methods that have both. The methods disagree on it if two put it in opposite orders, each by more than any stated margin, and it's otherwise too close to tell if one is within that margin. Signs are counted likewise. A percentage is null where the mean size is within the margin. Agreement between methods doesn't show that they're right.", "quantities": [{"quantity": "the free-energy barrier at 25 °C, in kJ/mol, as the largest rise from the separate reactants, their complex or an intermediate", "methods_and_checks": ["Each cluster is a free molecule, whose name gives the bond that breaks after a dash, or as atoms 1 and 2 of its SMILES, and one step's rate isn't a film's etch rate. The functionals' values are def2-TZVPD single points by PySCF 2.15.1, in SMD water unless another continuum is named, on B3LYP-D4's structures, which a learned potential proposed, and with B3LYP-D4's vibrations. Any CCSD(T) is Psi4 1.11's DLPNO, with MP2's correction to the basis limit and ωB97M-V's solvation. The separate reactants are the cluster alone, and the etchant with its waters, each at 1 mol/L but for water, which is pure. Every method's barrier is along the path whose top is the lowest found by ωB97M-V, though it may start from a minimum beside that path, and every method's highest free energy is on that same path, which needn't be the lowest by the other methods. These calculations missed their check against measurements. ωB97M-V's barriers are 13 kJ/mol (17%) off on average for molecules in water, and order 49 of 53 clearly different pairs rightly, but its differences are about as far off as the measured ones are large. Against films' etch rates it's 27 kJ/mol (30%) off for Si, Ge and their compounds, and 44 (54%) too low for metals' oxides. It orders only 24 of 35 clear pairs of films rightly, and wrongly makes nitride faster than silica in dilute HF, and Ge slower than Si in H₂O₂.", "A metal starts with at most four neighbours here, fewer than it has in many solids, and so may react far more easily than its film. Its levels include its uptake of water, which is taken to be fast, so they aren't like for like with a nonmetal's. It can take up only the case's own few waters, which it shares with any second metal, so it may still have too few.", {"for": ["OH⁻", "H₃O⁺ (hydrolysis)"], "about": "Water's own path also runs in such a bath, so a barrier above water's doesn't mean that this etchant slows the step."}, {"for": ["HF with H₃O⁺", "HCl"], "about": "The etchant's parts start together, and the cost of bringing them together from a dilute bath is left out."}], "members": [{"member": "water", "note": "Hydrolysis. The cluster's form has OH(Al) and OH(Al)(Al) in place of the named form's O(Al)(Al) and OH₂(Al), since none was found that is clearly lower by ωB97M-V.", "ωB97M-V": 46.3, "PBE0-D3(BJ)": 34.9, "r²SCAN-D4": 40.8, "LC-ωPBE-D3(BJ)": 43.4, "ωB97M-V in C-PCM": 49.3}, {"member": "OH⁻", "note": "Hydrolysis. The cluster's form has OH(Al) and OH(Al)(Al) in place of the named form's O(Al)(Al) and OH₂(Al), since none was found that is clearly lower by ωB97M-V.", "ωB97M-V": 31.0, "PBE0-D3(BJ)": 32.7, "r²SCAN-D4": 29.2, "LC-ωPBE-D3(BJ)": 31.2, "ωB97M-V in C-PCM": 29.1}, {"member": "H₃O⁺ (hydrolysis)", "note": "Hydrolysis. The cluster's form has OH(Al) and OH(Al)(Al) in place of the named form's O(Al)(Al) and OH₂(Al), since none was found that is clearly lower by ωB97M-V.", "ωB97M-V": 62.9, "PBE0-D3(BJ)": 56.3, "r²SCAN-D4": 54.6, "LC-ωPBE-D3(BJ)": 61.0, "ωB97M-V in C-PCM": 79.8}, {"member": "HF", "note": "Binding first. The cluster's form has OH(Al) and OH(Al)(Al) in place of the named form's O(Al)(Al) and OH₂(Al), since none was found that is clearly lower by ωB97M-V.", "ωB97M-V": 49.8, "PBE0-D3(BJ)": 47.2, "r²SCAN-D4": 45.9, "LC-ωPBE-D3(BJ)": 51.2, "ωB97M-V in C-PCM": 55.0}, {"member": "F⁻", "note": "Binding first. The cluster's form has OH(Al) and OH(Al)(Al) in place of the named form's O(Al)(Al) and OH₂(Al), since none was found that is clearly lower by ωB97M-V.", "ωB97M-V": 27.7, "PBE0-D3(BJ)": 28.2, "r²SCAN-D4": 26.7, "LC-ωPBE-D3(BJ)": 25.6, "ωB97M-V in C-PCM": 22.9}, {"member": "HF₂⁻", "note": "Binding first. The cluster's form has OH(Al) and OH(Al)(Al) in place of the named form's O(Al)(Al) and OH₂(Al), since none was found that is clearly lower by ωB97M-V.", "ωB97M-V": 40.6, "PBE0-D3(BJ)": 35.2, "r²SCAN-D4": 35.8, "LC-ωPBE-D3(BJ)": 40.9, "ωB97M-V in C-PCM": 37.6}, {"member": "HF with H₃O⁺", "note": "Binding first. Its zero leaves out the coming together of HF and H₃O⁺ from a dilute bath, whose free energy is +21 kJ/mol by ωB97M-V at 1 mol/L, from three waters round each. The cluster's form has OH(Al) and OH(Al)(Al) in place of the named form's O(Al)(Al) and OH₂(Al), since none was found that is clearly lower by ωB97M-V.", "ωB97M-V": 37.3, "PBE0-D3(BJ)": 29.7, "r²SCAN-D4": 36.1, "LC-ωPBE-D3(BJ)": 35.5, "ωB97M-V in C-PCM": 37.1}, {"member": "H₃PO₄", "note": "Binding first. The cluster's form has OH(Al) and OH(Al)(Al) in place of the named form's O(Al)(Al) and OH₂(Al), since none was found that is clearly lower by ωB97M-V.", "ωB97M-V": 61.0, "PBE0-D3(BJ)": 54.9, "r²SCAN-D4": 56.7, "LC-ωPBE-D3(BJ)": 60.4, "ωB97M-V in C-PCM": 71.4}, {"member": "HCl", "note": "Binding first. Its zero leaves out the coming together of Cl⁻ and H₃O⁺ from a dilute bath, whose free energy is +22 kJ/mol by ωB97M-V at 1 mol/L, from three waters round each. The cluster's form has OH(Al) and OH(Al)(Al) in place of the named form's O(Al)(Al) and OH₂(Al), since none was found that is clearly lower by ωB97M-V.", "ωB97M-V": 63.0, "PBE0-D3(BJ)": 67.8, "r²SCAN-D4": 66.4, "LC-ωPBE-D3(BJ)": 62.5, "ωB97M-V in C-PCM": 63.1}, {"member": "H₂O₂, keeping its O–O bond", "note": "Binding first. The cluster's form has OH(Al) and OH(Al)(Al) in place of the named form's O(Al)(Al) and OH₂(Al), since none was found that is clearly lower by ωB97M-V.", "ωB97M-V": 50.7, "PBE0-D3(BJ)": 45.0, "r²SCAN-D4": 45.2, "LC-ωPBE-D3(BJ)": 49.9, "ωB97M-V in C-PCM": 58.8}], "agreement": {"margin": 4.0, "all methods": {"on_each_member's_sign": {"agree": 10, "disagree": 0}, "on_each_pair's_order": {"agree": 33, "disagree": 2, "too_close_to_tell": 10}}, "PBE0-D3(BJ) against ωB97M-V": {"on_each_member's_sign": {"agree": 10, "disagree": 0}, "on_each_pair's_order": {"agree": 33, "disagree": 0, "too_close_to_tell": 12}, "mean_difference": -3.84, "mean_absolute_difference_as_percent_of_the_mean_size": 11.1, "mean_absolute_difference_in_changes_between_members_as_percent_of_their_mean_size": 37.1}, "r²SCAN-D4 against ωB97M-V": {"on_each_member's_sign": {"agree": 10, "disagree": 0}, "on_each_pair's_order": {"agree": 38, "disagree": 0, "too_close_to_tell": 7}, "mean_difference": -3.29, "mean_absolute_difference_as_percent_of_the_mean_size": 8.4, "mean_absolute_difference_in_changes_between_members_as_percent_of_their_mean_size": 24.2}, "LC-ωPBE-D3(BJ) against ωB97M-V": {"on_each_member's_sign": {"agree": 10, "disagree": 0}, "on_each_pair's_order": {"agree": 37, "disagree": 0, "too_close_to_tell": 8}, "mean_difference": -0.87, "mean_absolute_difference_as_percent_of_the_mean_size": 2.7, "mean_absolute_difference_in_changes_between_members_as_percent_of_their_mean_size": 10.1}, "ωB97M-V in C-PCM against ωB97M-V": {"on_each_member's_sign": {"agree": 10, "disagree": 0}, "on_each_pair's_order": {"agree": 38, "disagree": 0, "too_close_to_tell": 7}, "mean_difference": 3.38, "mean_absolute_difference_as_percent_of_the_mean_size": 11.4, "mean_absolute_difference_in_changes_between_members_as_percent_of_their_mean_size": 51.7}}}, {"quantity": "the path's highest free energy above the separate reactants at 25 °C, in kJ/mol", "methods_and_checks": ["Each cluster is a free molecule, whose name gives the bond that breaks after a dash, or as atoms 1 and 2 of its SMILES, and one step's rate isn't a film's etch rate. The functionals' values are def2-TZVPD single points by PySCF 2.15.1, in SMD water unless another continuum is named, on B3LYP-D4's structures, which a learned potential proposed, and with B3LYP-D4's vibrations. Any CCSD(T) is Psi4 1.11's DLPNO, with MP2's correction to the basis limit and ωB97M-V's solvation. The separate reactants are the cluster alone, and the etchant with its waters, each at 1 mol/L but for water, which is pure. Every method's barrier is along the path whose top is the lowest found by ωB97M-V, though it may start from a minimum beside that path, and every method's highest free energy is on that same path, which needn't be the lowest by the other methods. These calculations missed their check against measurements. ωB97M-V's barriers are 13 kJ/mol (17%) off on average for molecules in water, and order 49 of 53 clearly different pairs rightly, but its differences are about as far off as the measured ones are large. Against films' etch rates it's 27 kJ/mol (30%) off for Si, Ge and their compounds, and 44 (54%) too low for metals' oxides. It orders only 24 of 35 clear pairs of films rightly, and wrongly makes nitride faster than silica in dilute HF, and Ge slower than Si in H₂O₂.", "A metal starts with at most four neighbours here, fewer than it has in many solids, and so may react far more easily than its film. Its levels include its uptake of water, which is taken to be fast, so they aren't like for like with a nonmetal's. It can take up only the case's own few waters, which it shares with any second metal, so it may still have too few.", {"for": ["OH⁻", "H₃O⁺ (hydrolysis)"], "about": "Water's own path also runs in such a bath, so a barrier above water's doesn't mean that this etchant slows the step."}, {"for": ["HF with H₃O⁺", "HCl"], "about": "The etchant's parts start together, and the cost of bringing them together from a dilute bath is left out."}], "members": [{"member": "water", "ωB97M-V": 21.1, "PBE0-D3(BJ)": 17.0, "r²SCAN-D4": 10.4, "LC-ωPBE-D3(BJ)": 21.5, "ωB97M-V in C-PCM": 11.9}, {"member": "OH⁻", "ωB97M-V": -36.8, "PBE0-D3(BJ)": -33.2, "r²SCAN-D4": -40.7, "LC-ωPBE-D3(BJ)": -28.1, "ωB97M-V in C-PCM": -59.7}, {"member": "H₃O⁺ (hydrolysis)", "ωB97M-V": 3.7, "PBE0-D3(BJ)": 4.0, "r²SCAN-D4": -8.4, "LC-ωPBE-D3(BJ)": 6.1, "ωB97M-V in C-PCM": 1.2}, {"member": "HF", "ωB97M-V": -10.6, "PBE0-D3(BJ)": 3.2, "r²SCAN-D4": -13.6, "LC-ωPBE-D3(BJ)": -5.4, "ωB97M-V in C-PCM": -15.5}, {"member": "F⁻", "ωB97M-V": 4.1, "PBE0-D3(BJ)": 3.5, "r²SCAN-D4": -5.9, "LC-ωPBE-D3(BJ)": 10.3, "ωB97M-V in C-PCM": -16.6}, {"member": "HF₂⁻", "ωB97M-V": 4.8, "PBE0-D3(BJ)": 15.0, "r²SCAN-D4": -8.5, "LC-ωPBE-D3(BJ)": 12.4, "ωB97M-V in C-PCM": -9.5}, {"member": "HF with H₃O⁺", "ωB97M-V": -61.1, "PBE0-D3(BJ)": -43.6, "r²SCAN-D4": -58.0, "LC-ωPBE-D3(BJ)": -53.8, "ωB97M-V in C-PCM": -68.4}, {"member": "H₃PO₄", "ωB97M-V": -23.3, "PBE0-D3(BJ)": -13.7, "r²SCAN-D4": -28.9, "LC-ωPBE-D3(BJ)": -19.6, "ωB97M-V in C-PCM": -32.8}, {"member": "HCl", "ωB97M-V": -6.5, "PBE0-D3(BJ)": 9.6, "r²SCAN-D4": -1.1, "LC-ωPBE-D3(BJ)": -2.6, "ωB97M-V in C-PCM": -24.0}, {"member": "H₂O₂, keeping its O–O bond", "ωB97M-V": 24.2, "PBE0-D3(BJ)": 25.3, "r²SCAN-D4": 9.6, "LC-ωPBE-D3(BJ)": 27.5, "ωB97M-V in C-PCM": 18.1}], "agreement": {"margin": 4.0, "all methods": {"on_each_member's_sign": {"agree": 5, "disagree": 4, "too_close_to_tell": 1}, "on_each_pair's_order": {"agree": 34, "disagree": 6, "too_close_to_tell": 5}}, "PBE0-D3(BJ) against ωB97M-V": {"on_each_member's_sign": {"agree": 6, "disagree": 1, "too_close_to_tell": 3}, "on_each_pair's_order": {"agree": 36, "disagree": 2, "too_close_to_tell": 7}, "mean_difference": 6.75, "mean_absolute_difference_as_percent_of_the_mean_size": 39.2, "mean_absolute_difference_in_changes_between_members_as_percent_of_their_mean_size": 30.1}, "r²SCAN-D4 against ωB97M-V": {"on_each_member's_sign": {"agree": 6, "disagree": 2, "too_close_to_tell": 2}, "on_each_pair's_order": {"agree": 38, "disagree": 3, "too_close_to_tell": 4}, "mean_difference": -6.47, "mean_absolute_difference_as_percent_of_the_mean_size": 41.6, "mean_absolute_difference_in_changes_between_members_as_percent_of_their_mean_size": 26.7}, "LC-ωPBE-D3(BJ) against ωB97M-V": {"on_each_member's_sign": {"agree": 8, "disagree": 0, "too_close_to_tell": 2}, "on_each_pair's_order": {"agree": 40, "disagree": 0, "too_close_to_tell": 5}, "mean_difference": 4.87, "mean_absolute_difference_as_percent_of_the_mean_size": 24.8, "mean_absolute_difference_in_changes_between_members_as_percent_of_their_mean_size": 10.2}, "ωB97M-V in C-PCM against ωB97M-V": {"on_each_member's_sign": {"agree": 7, "disagree": 2, "too_close_to_tell": 1}, "on_each_pair's_order": {"agree": 39, "disagree": 1, "too_close_to_tell": 5}, "mean_difference": -11.5, "mean_absolute_difference_as_percent_of_the_mean_size": 58.6, "mean_absolute_difference_in_changes_between_members_as_percent_of_their_mean_size": 27.2}}}, {"quantity": "the free energy of the whole reaction with the neutral reagent, between separate molecules with no explicit water at 25 °C, in kJ/mol", "methods_and_checks": ["Each cluster is a free molecule, whose name gives the bond that breaks after a dash, or as atoms 1 and 2 of its SMILES, and one step's rate isn't a film's etch rate. The functionals' values are def2-TZVPD single points by PySCF 2.15.1, in SMD water unless another continuum is named, on B3LYP-D4's structures, which a learned potential proposed, and with B3LYP-D4's vibrations. Any CCSD(T) is Psi4 1.11's DLPNO, with MP2's correction to the basis limit and ωB97M-V's solvation. The separate reactants are the cluster alone, and the etchant with its waters, each at 1 mol/L but for water, which is pure.", "Against eight measured equilibria, ωB97M-V's net reactions are 28 kJ/mol (109%) too favourable for the four in which HF replaces a borate's OH, and 6 (47%) off on average for the rest.", {"for": ["HF"], "about": "Against the NBS tables (Wagman et al., J. Phys. Chem. Ref. Data 11, Suppl. 2, 1982), ωB97M-V in SMD hydrates a lone HF 14 kJ/mol (43%) too weakly, and a water 4 kJ/mol (16%) too strongly, which by itself makes the side with HF too high."}], "members": [{"member": "water", "note": "The form of [OH][Al]([OH])(<-[OH2])[O][Al]([OH])(<-[OH2])[F] that is used has OH(Al) and OH(Al)(Al) in place of the named form's O(Al)(Al) and OH₂(Al), since none was found that is clearly lower by ωB97M-V.", "ωB97M-V": 36.9, "PBE0-D3(BJ)": 44.3, "r²SCAN-D4": 43.5, "LC-ωPBE-D3(BJ)": 41.5, "CCSD(T)": 36.4, "ωB97M-V in C-PCM": 47.3}, {"member": "HF", "note": "The form of [OH][Al]([OH])(<-[OH2])[O][Al]([OH])(<-[OH2])[F] that is used has OH(Al) and OH(Al)(Al) in place of the named form's O(Al)(Al) and OH₂(Al), since none was found that is clearly lower by ωB97M-V.", "ωB97M-V": -19.5, "PBE0-D3(BJ)": -11.6, "r²SCAN-D4": -14.7, "LC-ωPBE-D3(BJ)": -15.4, "CCSD(T)": -21.8, "ωB97M-V in C-PCM": -7.1}, {"member": "H₃PO₄", "note": "The form of [OH][Al]([OH])(<-[OH2])[O][Al]([OH])(<-[OH2])[F] that is used has OH(Al) and OH(Al)(Al) in place of the named form's O(Al)(Al) and OH₂(Al), since none was found that is clearly lower by ωB97M-V.", "ωB97M-V": 0.1, "PBE0-D3(BJ)": 4.1, "r²SCAN-D4": 4.8, "LC-ωPBE-D3(BJ)": 1.7, "CCSD(T)": -2.4, "ωB97M-V in C-PCM": 5.0}, {"member": "HCl", "note": "The form of [OH][Al]([OH])(<-[OH2])[O][Al]([OH])(<-[OH2])[F] that is used has OH(Al) and OH(Al)(Al) in place of the named form's O(Al)(Al) and OH₂(Al), since none was found that is clearly lower by ωB97M-V.", "ωB97M-V": 1.3, "PBE0-D3(BJ)": 4.4, "r²SCAN-D4": 7.7, "LC-ωPBE-D3(BJ)": 4.1, "CCSD(T)": -0.1, "ωB97M-V in C-PCM": 15.3}, {"member": "H₂O₂, keeping its O–O bond", "note": "The form of [OH][Al]([OH])(<-[OH2])[O][Al]([OH])(<-[OH2])[F] that is used has OH(Al) and OH(Al)(Al) in place of the named form's O(Al)(Al) and OH₂(Al), since none was found that is clearly lower by ωB97M-V.", "ωB97M-V": 52.3, "PBE0-D3(BJ)": 61.0, "r²SCAN-D4": 57.7, "LC-ωPBE-D3(BJ)": 58.6, "CCSD(T)": 50.4, "ωB97M-V in C-PCM": 63.0}], "agreement": {"margin": 4.0, "all methods": {"on_each_member's_sign": {"agree": 3, "disagree": 0, "too_close_to_tell": 2}, "on_each_pair's_order": {"agree": 9, "disagree": 0, "too_close_to_tell": 1}}, "PBE0-D3(BJ) against ωB97M-V": {"on_each_member's_sign": {"agree": 3, "disagree": 0, "too_close_to_tell": 2}, "on_each_pair's_order": {"agree": 9, "disagree": 0, "too_close_to_tell": 1}, "mean_difference": 6.22, "mean_absolute_difference_as_percent_of_the_mean_size": 28.2, "mean_absolute_difference_in_changes_between_members_as_percent_of_their_mean_size": 8.4}, "r²SCAN-D4 against ωB97M-V": {"on_each_member's_sign": {"agree": 3, "disagree": 0, "too_close_to_tell": 2}, "on_each_pair's_order": {"agree": 9, "disagree": 0, "too_close_to_tell": 1}, "mean_difference": 5.58, "mean_absolute_difference_as_percent_of_the_mean_size": 25.3, "mean_absolute_difference_in_changes_between_members_as_percent_of_their_mean_size": 3.0}, "LC-ωPBE-D3(BJ) against ωB97M-V": {"on_each_member's_sign": {"agree": 3, "disagree": 0, "too_close_to_tell": 2}, "on_each_pair's_order": {"agree": 9, "disagree": 0, "too_close_to_tell": 1}, "mean_difference": 3.88, "mean_absolute_difference_as_percent_of_the_mean_size": 17.6, "mean_absolute_difference_in_changes_between_members_as_percent_of_their_mean_size": 6.2}, "CCSD(T) against ωB97M-V": {"on_each_member's_sign": {"agree": 3, "disagree": 0, "too_close_to_tell": 2}, "on_each_pair's_order": {"agree": 9, "disagree": 0, "too_close_to_tell": 1}, "mean_difference": -1.72, "mean_absolute_difference_as_percent_of_the_mean_size": 7.8, "mean_absolute_difference_in_changes_between_members_as_percent_of_their_mean_size": 2.7}, "ωB97M-V in C-PCM against ωB97M-V": {"on_each_member's_sign": {"agree": 3, "disagree": 0, "too_close_to_tell": 2}, "on_each_pair's_order": {"agree": 9, "disagree": 0, "too_close_to_tell": 1}, "mean_difference": 10.5, "mean_absolute_difference_as_percent_of_the_mean_size": 47.6, "mean_absolute_difference_in_changes_between_members_as_percent_of_their_mean_size": 11.2}}}]}